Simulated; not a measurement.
{"formula": "InTaO3", "space_group": "C2/m", "property": "a calculation that gave no result", "of": {"calculation": "a search for hops corrected by DFT", "settings": {"ion": "In", "by": "interstitial", "directions": 1}}, "method": {"name": "a search for hops corrected by DFT, for the crystal as relaxed in r²SCAN", "program": "UPET 0.3.1, and the DFT code"}, "notes": ["The remaining notes are on the crystal's structure and ground state.", "The gap of an oxide of Zn, Cd, In or tetravalent Sn in r²SCAN is often half the real one."], "structure": {"cell": {"a": 9.548, "b": 8.367, "c": 8.643, "beta": 100.04}, "sites": [["In", "4g", 0, 0.2198, 0], ["In", "4i", 0.2623, 0, 0.7555], ["Ta", "4h", 0, 0.2975, 0.5], ["Ta", "4i", 0.233, 0, 0.3143], ["O", "4i", 0.125, 0, 0.1135], ["O", "4i", 0.3793, 0, 0.5507], ["O", "8j", 0.1166, 0.1585, 0.41], ["O", "8j", 0.132, 0.3294, 0.7024]], "relaxed_in": "r²SCAN", "starting_structure": "a calculated one from the Open Quantum Materials Database"}, "ground_state": {"method": "r²SCAN", "program": "dft", "energy_above_hull_meV_per_atom": 79, "magnetic_order": "none"}, "notes_on_the_results": {"notes": ["No barrier is given for interstitial In, since DFT moves the atoms at the two ends of one hop by over a third of its length in all, so one end may have slid into the other. The search ran in the learned potential PET-MAD, in a supercell of 60 atoms that repeats every 8.6 Å, with the crystal's lattice held. The interstitial is made by adding In⁺, against a uniform background charge. As the potential relaxes it in this supercell, without DFT, the interstitial can rest in several forms. Form A is spread out, with 3 In atoms off their sites in place of 2, whose sites span 4.69 Å. Form B, which is as low, is at (0.75, 0.28, 0.01), with 2 O at 2.47 to 2.65 Å, 2 more O at 2.97 to 3.04 Å, 2 Ta at 3.36 to 3.79 Å and 4 In at 3.14 to 3.37 Å. Form C, which is as low, is a pair of In atoms 3.14 Å apart that share one In1 site. Form D, which is 0.04 eV higher, is a pair of In atoms 3.14 Å apart that share one In1 site. In r²SCAN, form C is the lowest, and form B is as low, form D is 0.01 eV higher and form A is 0.08 eV higher. Energies are counted from the interstitial's lowest form, and the potential's values, in the same supercell, are in brackets. Those values, all of the potential's other figures below and the lengths of the hops come from structures that the potential relaxed and DFT didn't. The interstitial's hops calculated in r²SCAN are one from form B to form C, of 0.99 Å, with its saddle at 0.00 eV (0.01); one from form C to form D, in which 2 atoms move together, by 0.80 and 0.76 Å, at 0.01 eV (0.04); one from form B to form A, in which 3 atoms move together, by 2.66, 1.09 and 1.05 Å, at 0.16 eV (0.11); one from form B to form A, in which 3 atoms move together, by 2.51, 1.70 and 1.09 Å, at 0.16 eV (0.10). The potential's own energies, on structures that it relaxed and DFT didn't, give 0.04 eV in this supercell. Taken as they stand, DFT's give a path along a at 0.02 eV. That figure fails a check, so it may be far off, and doesn't count as a value. As the potential relaxes it, form B has equivalent places 0.5 Å apart, which the search counts as one. No saddle was sought for the step between them, so if the path needs that step, the barrier may be higher. The potential's own figures are also in doubt, since the interstitial's forms shift against each other by 0.22 eV between supercells of 60 and 240 atoms. Within one search, any second potential only recalculates the energies, with no atom moved, and its figures aren't given here."]}, "run_times": {"this_calculation": ["The learned potential PET-MAD, relaxations and nudged elastic bands for an interstitial's hops, then single points of the smaller cell in PET-OMat (61 atoms, at least 6 paths, minima and saddles relaxed again with 241 atoms): 8.7 min on 16 vCPUs (AMD EPYC).", "The learned potential PET-MAD, finite-difference Hessian to precondition DFT's steps, 8 runs (61 atoms): 34 to 67 s each on 4 vCPUs, summing to 7.5 min.", "r²SCAN single point, 18 runs (61 atoms, 1 k-point, charged cell): 14 to 33 s each on 4 vCPUs (Intel Xeon), summing to 8.0 min.", "Together these used 3.3 vCPU-hours."]}}